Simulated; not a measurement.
{"formula": "Ba2SiO4", "space_group": "Pnma", "property": "relaxed structure and ground state", "method": {"name": "BEEF-vdW", "program": "VASP 6.6.1", "in_general": "The crystal is relaxed with density functional theory in VASP, a plane-wave PAW code, using BEEF-vdW, a nonlocal van der Waals functional that was trained on molecules, solids and surfaces, with spin. DFT starts from a learned potential's guess (PET-MAD or PET-OMat) where that lies near the starting structure, and from the starting structure too where the guess goes far. A few collinear magnetic orders are tried wherever a moment survives, and the relaxation keeps the starting symmetry unless such an order lowers it. All this is at 0 K, for perfectly ordered crystals, without zero-point energy, spin–orbit coupling or a Hubbard U. VASP gives the energies, forces and stresses, and our own optimiser moves the atoms and the cell, with the stress corrected for the finite cutoff."}, "structure": {"cell": {"a": 7.581, "b": 5.882, "c": 10.417}, "sites": [["Ba", "4c", 0.0052, 0.25, 0.1952], ["Ba", "4c", 0.3377, 0.25, 0.9195], ["Si", "4c", 0.2738, 0.25, 0.5797], ["O", "4c", 0.1926, 0.25, 0.4311], ["O", "4c", 0.4902, 0.25, 0.5806], ["O", "8d", 0.1966, 0.0198, 0.6503]], "relaxed_in": "BEEF-vdW", "starting_structure": "a calculated one from the Materials Project", "before_relaxation": {"space_group": "Pnma", "cell": {"a": 7.559, "b": 5.828, "c": 10.284}, "sites": [["Ba", "4c", 0.0081, 0.25, 0.1937], ["Ba", "4c", 0.3398, 0.25, 0.9149], ["Si", "4c", 0.2717, 0.25, 0.5801], ["O", "4c", 0.1927, 0.25, 0.4303], ["O", "4c", 0.4873, 0.25, 0.5839], ["O", "8d", 0.1935, 0.0198, 0.6509]]}}, "values": {"volume_Å3_per_atom": 16.59, "density_g_per_cm3": 5.24, "formation_energy_eV_per_atom": -3.055, "band_gap_eV": 4.92, "least_direct_gap_eV": 4.92, "magnetic_order": "none"}, "notes_on_the_results": {"notes": ["Relaxed Ba₂SiO₄: space group Pnma, 28 atoms in the primitive cell, 16.59 Å³ per atom, 5.24 g/cm³", "Neighbours: Ba1 has 9 O at 2.71 to 3.17 Å. Ba2 has 10 O at 2.63 to 3.29 Å and 1 Si at 3.31 Å [1 more O at 3.71 Å]. Si has 4 O (1 at 1.64, 2 at 1.65 and 1 at 1.67 Å) [SiO₄ tetrahedron]. O1 has 1 Si at 1.67 Å and 5 Ba at 2.71 to 3.11 Å. O2 has 1 Si at 1.64 Å and 4 Ba (1 at 2.63, 1 at 2.87 and 2 at 3.17 Å). O3 has 1 Si at 1.65 Å and 5 Ba at 2.73 to 3.29 Å. The shortest Ba–Ba distance is 3.82 Å.", "Formation energy: −3.055 eV per atom, from bcc Ba (space group Im-3m), Si (space group Fd-3m) and O₂ molecules.", "Magnetism: no moments survive from a start with parallel spins.", "Band gap (BEEF-vdW): 4.92 eV, direct, at Γ."]}, "run_times": {"this_calculation": ["VASP, BEEF-vdW single point, 2 runs (28 atoms): 2.0 min (48 k-points) and 2.2 min (12 k-points, spin-polarised, light settings) on 32 vCPUs.", "The learned potential PET-OMat, finite-difference Hessian to precondition DFT's relaxation (28 atoms): 15 s on 4 vCPUs (Intel Xeon).", "VASP, BEEF-vdW relaxation (28 atoms, 12 k-points, 3 steps): 3.0 min on 32 vCPUs (Intel Xeon).", "VASP, BEEF-vdW single point with band energies (28 atoms, 24 k-points, bands at 71 k-points): 5.3 min on 32 vCPUs (Intel Xeon).", "Together these used 6.7 vCPU-hours."]}}